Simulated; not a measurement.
{"step": "AlCl2I* → AlClI* + Cl*", "face": "NiAl(100)", "about": "Part of a network of reactions for the thermal atomic layer deposition of NiAl on itself. The slab was cut from the crystal at rev-vdW-DF2's lattice (a = 2.881 Å), and is 8.6 Å thick, with its lowest 57% of atoms held and Al outermost. In rev-vdW-DF2 its surface energy is 26% above that of the lowest face that was tried, (110), at chemical potentials midway between those of the film's equilibria with its two neighbouring solids. In rev-vdW-DF2's tests of this slab with Cl, CO and an adatom, a finer k-mesh than the energies' moved an energy of adsorption by up to 0.02 eV (1.4%), a wider cell (where the site was the same) by 0.007 eV (0.4%), and more held layers by 0.03 eV (1.9%), where the percentages are of those energies' mean size.", "method": "Plane-wave PAW DFT in our DFT code. rev-vdW-DF2 made the structures and vibrations, from starts that learned potentials proposed, and r²SCAN+rVV10, optB88-vdW and RPBE are single points on those structures. optB88-vdW is close kin to rev-vdW-DF2, so their agreement shows little, and RPBE has no dispersion, so it binds large fragments too weakly. A star marks what is adsorbed. Each fragment is alone in its cell on a clean face, where a film that grows is crowded and rough. Energies are electronic, with no zero-point energy unless they say so. The slab is Al48Ni36, with its lowest 48 atoms held, in a cell of 1.00 nm² by 25 Å, with a dipole correction. Its k-mesh is 2×2 shifted for structures and 3×3 shifted for energies, which are extrapolated from a Gaussian smearing of 0.2 eV. Each energy had a search for lower electronic states. rev-vdW-DF2's also tested for a magnet, and the other methods have spin only where it found one. Wavenumbers are with the slab held still, so by the reduced mass the stretch of a bond to one of its atoms is too low, by up to about half where that atom is much the lighter. Reactants and products are each at their lowest found, and apart, from runs that aren't among those timed here. Free molecules and solids were relaxed in rev-vdW-DF2 too, in cells and meshes of their own, and each method has one cutoff for them and the slab. Atoms count as bonded within 1.22 times the sum of their covalent radii plus 0.1 Å, and hollows of different stacking aren't told apart.", "search": "The learned potential PET-MAD began 18 scans and 40 guesses with the bonds half made, and refined the lowest, which it also tried at 24 other places. Another learned potential climbed from 32 copies of the lowest tops. DFT tried 2 of the lowest paths, and a lower one may exist. Moves between sites and conformers are taken to be faster than the step. One calculator jumped between all these structures, which is the likely cause of any warning on its trajectory's energy.", "known_errors": ["Against 15 barriers of small molecules on Ru, Rh, Ir and NiAl, derived from measurements (three are those of functionals that match molecular beams, one of them RPBE), the mean absolute error was 0.41 eV (46% of the mean size) in rev-vdW-DF2, 0.50 (55%) in r²SCAN+rVV10, 0.35 (39%) in optB88-vdW and 0.16 (18%) in RPBE. On average rev-vdW-DF2 put the 7 from the gas 0.56 eV (77%) too low, the 5 splittings on the surface 0.29 eV (31%) too low and the 3 recombinations 0.28 eV (22%) too high. In rev-vdW-DF2, 29 differences between them of over 0.2 eV (0.87 on average) were 58% off, and 86% had the right sign. So rev-vdW-DF2 missed our pass mark (0.2 eV and 25%, with differences under 50% off and 85% right in sign). RPBE met it. Trends between faces are barely tested. No measured case had a halogen, a precursor or a large ligand, or was on Mo or a silicide.", "In all 26 whole reactions that were checked against tabulated enthalpies (of metal halides, carbonyls and RuO₄), all four methods put the way from the gaseous precursor to the film too far uphill, by a mean 1.6 to 1.9 eV a molecule (47% to 57% of the mean size). Their spread doesn't show this error, and how it's shared among the steps is unknown.", "A random 162 steps were searched again on PET-MAD alone, about three times as hard and from another seed. In rev-vdW-DF2 its top was over 0.1 eV lower (about 14% of a typical barrier) in 24, and that much higher in 11. Only 10 of the lower ones were converged saddles that lead to the products, and those were at most 0.5 eV lower.", "As a test of the program alone, VASP made r²SCAN+rVV10 single points on the same structures for 1099 steps of smaller fragments without spin. Its barriers differed from our DFT code's by a mean 0.004 eV (0.6% of their mean size), and by at most 0.03."], "outcome": "The top is a saddle that was converged on DFT's forces, with a negative curvature along its mode. DFT relaxations from its two sides gave the structures before and after it. Those could stop at 0.05 eV/Å, so either may be a shelf and no true minimum.", "top_above_the_reactants_eV": {"rev-vdW-DF2": 0.28, "r²SCAN+rVV10": 0.36, "optB88-vdW": 0.27, "RPBE": 0.26, "range": "0.10 eV, 34% of their mean size (0.09 eV without RPBE)"}, "top_above_the_free_molecule_eV": {"rev-vdW-DF2": -2.63, "r²SCAN+rVV10": -2.71, "optB88-vdW": -2.7, "RPBE": -1.72, "range": "0.99 eV, 41% of their mean size (0.08 eV without RPBE)", "signs": "agree"}, "reaction_energy_eV": {"rev-vdW-DF2": -0.05, "r²SCAN+rVV10": -0.02, "optB88-vdW": -0.03, "RPBE": -0.1, "range": "0.08 eV, of values near zero (0.03 eV without RPBE)", "signs": "too near zero to tell"}, "rates": {"about": "By transition-state theory, at kT/h over the highest in free energy of the top and the two sides, with no tunnelling, diffusion or count of equivalent paths. Where two fragments meet, a constant is per site, and is to be multiplied by both coverages. The adsorbate's atoms vibrate harmonically on a rigid slab, with imaginary modes and those under 50 cm⁻¹ raised to that, which understates the entropy of what is loosely bound.", "°C": [200, 300, 400], "forward": {"rev-vdW-DF2_zero_point_change_to_the_top_eV": -0.02, "rev-vdW-DF2_prefactor_over_the_top_at_300_°C_per_s": "8.9e+12", "log10_rate_constant_per_s": {"rev-vdW-DF2": [10.2, 10.7, 11.0], "r²SCAN+rVV10": [9.3, 10.0, 10.4], "optB88-vdW": [10.2, 10.7, 11.1], "RPBE": [10.4, 10.8, 11.2], "range": [1.1, 0.8, 0.8], "range_without_RPBE": [0.9, 0.7, 0.7]}}, "backward": {"rev-vdW-DF2_zero_point_change_to_the_top_eV": -0.01, "rev-vdW-DF2_prefactor_over_the_top_at_300_°C_per_s": "4.7e+12", "log10_rate_constant_per_s": {"rev-vdW-DF2": [9.2, 9.8, 10.3], "r²SCAN+rVV10": [8.7, 9.4, 9.9], "optB88-vdW": [9.5, 10.1, 10.5], "RPBE": [8.9, 9.6, 10.1], "range": [0.8, 0.7, 0.6], "range_without_RPBE": [0.8, 0.7, 0.6]}}, "from_the_gas": {"about": "Of an ideal gas that is trapped at every collision, and then either leaves or takes this step, on 15 sites a nm².", "collisions_per_site_and_s_at_10_Pa": [5400.0, 4900.0, 4500.0], "log10_chance_per_collision": {"rev-vdW-DF2": [0.0, 0.0, 0.0], "r²SCAN+rVV10": [0.0, 0.0, 0.0], "optB88-vdW": [0.0, 0.0, 0.0], "RPBE": [0.0, 0.0, 0.0], "range": [0.0, 0.0, 0.0], "range_without_RPBE": [0.0, 0.0, 0.0]}}}, "in_rev-vdW-DF2": {"apart": {"AlCl2I*": "Al to 1 Al; Cl to 1 Al; I to 1 Al", "AlClI*": "Al to 2 Al; I to 1 Al", "Cl*": "Cl to 2 Al"}, "along_the_path": {"before": {"eV_against_the_top_on_the_structures_mesh": -0.27, "parting_Al1–Cl2_Å": 2.37, "bonded": "Al to 1 Al; Cl to 1 Al; I to 1 Al"}, "top": {"eV_against_the_top_on_the_structures_mesh": 0.0, "parting_Al1–Cl2_Å": 3.24, "bonded": "Al to 1 Al; Cl to 1 Al; I to 1 Al"}, "after": {"eV_against_the_top_on_the_structures_mesh": -0.19, "parting_Al1–Cl2_Å": 4.31, "bonded": "Al to 2 Al; Cl to 1 Al; I to 1 Al"}}, "at_the_top": {"bonds_to_the_slab_Å": {"Al1–Al(s)": [2.5], "Cl2–Al(s)": [2.21], "I4–Al(s)": [2.74]}, "own_bonds_Å": {"Al1–Cl3": 2.11, "Al1–I4": 2.74}, "bader_charge_e": -1.5, "bader_charges_e": {"Al1": 0.88, "Cl2": -0.84, "Cl3": -0.81, "I4": -0.73}, "work_function_eV": {"clean": 4.22, "with_it": 4.88}, "largest_move_of_a_slab_atom_Å": 0.12, "wavenumbers_cm-1": "89i 30 38 48 64 73 80 92 145 239 275 527", "structure_Å": "Al1 0.00 0.00 2.40; Cl2 2.82 -1.60 2.32; Cl3 0.16 0.96 4.27; I4 -1.22 -2.43 2.74; Al(s) 0.53 -0.01 -0.05; Al(s) 2.91 -1.67 0.12; Al(s) -1.04 -2.45 0.01"}}, "notes": ["No barrier was sought between the gas and its adsorbed state."], "run_times": ["a search for a fragment's poses with the learned potential PET-MAD (88 atoms): 397 s on 16 vCPUs (AMD EPYC).", "a search for a step's saddles with the learned potential PET-MAD (88 atoms): 468 s on 16 vCPUs (AMD EPYC).", "rev-vdW-DF2 search for a saddle and its ends in our DFT code, with the learned potential PET-MAD choosing the steps, 5 runs (88 atoms): 225 to 896 s each on 16 vCPUs (AMD EPYC, Intel Xeon).", "rev-vdW-DF2 relaxation of a slab in our DFT code (84 atoms): 53 s on 16 vCPUs (Intel Xeon).", "rev-vdW-DF2 single point on a slab in our DFT code, with a search for lower electronic states, 3 runs (84 to 88 atoms): 25 to 516 s each on 16 vCPUs (AMD EPYC, Intel Xeon).", "r²SCAN+rVV10 single point on a slab in our DFT code, with a search for lower electronic states, 2 runs (84 to 88 atoms): 147 to 214 s each on 16 vCPUs (AMD EPYC, Intel Xeon).", "optB88-vdW single point on a slab in our DFT code, with a search for lower electronic states, 2 runs (84 to 88 atoms): 32 to 37 s each on 16 vCPUs (AMD EPYC).", "RPBE single point on a slab in our DFT code, with a search for lower electronic states, 2 runs (84 to 88 atoms): 35 to 58 s each on 16 vCPUs (AMD EPYC, Intel Xeon).", "searches for saddles and their ends with a learned potential, and not DFT (88 atoms): 8 s on one shared H100.", "rev-vdW-DF2 force constants of an adsorbate by finite differences in our DFT code (88 atoms): 276 s on 16 vCPUs (AMD EPYC)."]}